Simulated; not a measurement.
{"what": "The passage of one Se atom through monolayer 1H-MoS₂ with no defect.", "series": ["Non-metal atoms through monolayer 1H-MoS₂ with no defect (the atom changes)", "Se atoms through openings in monolayer 1H-MoS₂ (the opening changes)", "Se atoms through sheets with no defect (the sheet changes)"], "method": "Plane-wave PAW DFT in VASP 6.6.1, with Gaussian smearing of 0.01 eV, and a correction of the energy for the cell's dipole. Structures, and every value that names no other method, are from r²SCAN+rVV10 on Γ alone, at its own lattice constant. Structures, paths and vibrations are on quicker settings (450 eV, coarser grids and softer datasets), and the values under energies are single points at 500 eV. At each minimum and top the next lower total moment was tried too. So was the next higher, if the free guest and the empty sheet have that much, if moments were opposed, or if the gap for turning a spin was under 1.2 eV. Where a low-lying state had two or more unpaired electrons on separate atoms, one start with those opposed was tried as well. The values of HSE06+D3(BJ), rev-vdW-DF2, RPBE+D3(0) are single points at those structures, from r²SCAN+rVV10's lowest spin state and any of another total within 0.4 eV, and not their own minima or saddles. D3 is added by the library dftd3, with no three-body term. Each value under energies includes the change that r²SCAN+rVV10 gave on a shifted 2×2 k-mesh. The periodic cell is neutral, with one guest, and the sheet free-standing, with no substrate or field. Spin is collinear, with no spin–orbit coupling. Energies are static, with no zero-point or thermal terms, except where they say so.", "search": "The learned potential PET-MAD-S 1.6 proposed the structures: it dropped the atom on up to ten spots of each face (or of one, where they're alike) and put it at 16 random places in the sheet, all within 2.4 Å of the cell's middle, and relaxed 10 ways through, of which 3 had their minima relaxed in DFT. The minima and tops given here were then relaxed in r²SCAN+rVV10, with every atom free and the cell fixed, by our own optimiser. A hop's images were roughly relaxed across it, each with a spring to its proposed place, and its saddle was then converged with no spring. A saddle's order was tested only in the guest's own vibrations. The atom was also dropped on any of the usual sites that those lacked in r²SCAN+rVV10 itself, and straight over the potential's best landing if that lay within the sheet and no other drop had reached it. The path is the lowest over all those hops, which may be joined through copies by symmetry. Hops that looked far lower than the highest weren't climbed. No path was tried on which the atom stays behind in place of one of the sheet's, or carries one away, so a lower route may exist.", "lab_check": "This kind missed its only measured barrier: r²SCAN+rVV10 gives 4.2 eV for H through flat graphene, four times the 1.0 eV that one lab infers for it (Sun et al., arXiv:1912.09220), perhaps of another process. H's binding to graphene is within 3% of a value inferred from its lifetime on graphite, and Si's bond in graphene's vacancy within 4% of its imaged length. Six of seven observed sites or moments are right. The exception is H on h-BN, which is seen on B in a thin film, and here rests unbonded. Nothing is checked for the chalcogenides, or for a barrier at a defect.", "known_errors": "The search can miss a lower path or minimum. Two random cases that were searched again, harder and from another seed, gave the same within 1 meV, which is too few to say how often. The cell's size is still untested for atoms. The other functionals are at the main one's lattice constant, so part of their spread is strain. In graphene and h-BN, RPBE gains about 0.8 eV for each Å by which the sheet's bonds lengthen in all, which can be most of a low barrier, and rev-vdW-DF2 a third of that. ", "definitions": "A minimum counts if the guest has pulled none of the sheet's atoms from its place, or else only where no other was found. A landing is the lowest such one that an atom dropped from that side relaxed into, which can lie within the sheet, or any lower one on the paths at over 2.1 Å from the middle on that side, if the way from there has the same top. A barrier is the path's top over that landing, so it leaves out the energy to get away again afterwards. The binding energy is the free atom's and the empty sheet's, less that of the deepest minimum that counts, which needn't lie on the path. A height is over the sheet's middle plane, as that lies about the atom.", "doubts": ["Some of these results are doubtful; see the notes after them."], "empty_sheet": {"cell": "Mo27S54", "lattice_constant_A": 3.176, "faces_are_alike": true, "widest_straight_channel_radius_to_the_nuclei_A": 1.83, "cell_moment_muB": 0, "gap_between_the_cells_levels_at_Γ_eV": {"r²SCAN+rVV10": 1.78, "HSE06+D3(BJ)": 2.17}}, "free_atom_moment_muB": {"r²SCAN+rVV10": 2.0, "HSE06+D3(BJ)": 2.0, "rev-vdW-DF2": 2.0, "RPBE+D3(0)": 2.0}, "outcome": "In r²SCAN+rVV10 the top lies 5.4 eV over the free atom, so a landed atom leaves the sheet more easily than it passes, unless leaving has as high a barrier, which wasn't calculated.", "energies": {"barrier_from_above_eV": {"r²SCAN+rVV10": 6.95, "HSE06+D3(BJ)": 6.87, "rev-vdW-DF2": 6.61, "RPBE+D3(0)": 6.68}, "binding_energy_eV": {"r²SCAN+rVV10": 1.51, "HSE06+D3(BJ)": 1.61, "rev-vdW-DF2": 1.65, "RPBE+D3(0)": 1.52}, "top_over_the_free_atom_eV": {"r²SCAN+rVV10": 5.44, "HSE06+D3(BJ)": 5.27, "rev-vdW-DF2": 4.96, "RPBE+D3(0)": 5.16}}, "agreement": {"barrier_from_above": "The 4 functionals span 0.34 eV (5% of r²SCAN+rVV10's value), and agree on the sign.", "binding_energy": "The 4 functionals span 0.14 eV (9% of r²SCAN+rVV10's value), and agree on the sign.", "top_over_the_free_atom": "The 4 functionals span 0.48 eV (9% of r²SCAN+rVV10's value), and agree on the sign."}, "the_guest's_vibrations_per_cm": {"about": "Harmonic, and negative where imaginary. The sheet is held still, so the top's lowest, which is taken as the one along the path, can be real. Those under about 100, or 200 for H, are within the noise.", "at_the_landing_from_above": [61, 64, 255], "at_the_top": [-39, 316, 342]}, "what_zero_point_energy_would_add_to_the_barrier_eV": 0.02, "rates": {"about": "Passages a second of an atom at the upper landing, by harmonic transition-state theory with no tunnelling: the prefactor times exp(−barrier/kT). The prefactor has only the guest's own vibrations and zero-point energy, with the sheet held still and soft or imaginary modes taken as at least 50 cm⁻¹, so it's rough, by a factor of ten or more. It leaves out getting away on the far side, and the atom's leaving, pairing or etching the sheet by easier ways.", "at_25_C": {"log10_of_the_prefactor_per_s": 11.4, "log10_of_the_rate_per_s": {"r²SCAN+rVV10": -106.1, "HSE06+D3(BJ)": -104.7, "rev-vdW-DF2": -100.4, "RPBE+D3(0)": -101.5}, "spread_in_decades": 5.7}, "at_400_C": {"log10_of_the_prefactor_per_s": 11.4, "log10_of_the_rate_per_s": {"r²SCAN+rVV10": -40.6, "HSE06+D3(BJ)": -40.0, "rev-vdW-DF2": -38.1, "RPBE+D3(0)": -38.6}, "spread_in_decades": 2.5}}, "landing_from_above": {"height_A": 3.61, "nearest_neighbours_A": {"S": [2.08]}, "moment_in_the_guest's_paw_sphere_muB": 0.0, "guest_bader_charge_e": -0.05, "largest_move_of_a_sheet_atom_A": 0.04, "cell_moment_muB": 0, "gap_between_the_cells_levels_at_Γ_eV": {"r²SCAN+rVV10": 1.63, "HSE06+D3(BJ)": 2.05}}, "top_of_the_path": {"height_A": 0.0, "nearest_neighbours_A": {"Mo": [2.33, 2.33, 2.33], "S": [2.35, 2.36]}, "moment_in_the_guest's_paw_sphere_muB": 0.0, "guest_bader_charge_e": -0.16, "largest_move_of_a_sheet_atom_A": 0.91, "sheet_bonds_opened": ["Mo–S from 2.41 to 3.37 Å", "Mo–S from 2.41 to 3.37 Å", "Mo–S from 2.41 to 3.96 Å", "Mo–S from 2.41 to 3.96 Å"], "cell_moment_muB": 0, "gap_between_the_cells_levels_at_Γ_eV": {"r²SCAN+rVV10": 0.76, "HSE06+D3(BJ)": 1.21}, "energy_of_deforming_the_sheet_alone_eV": 9.55}, "path": {"about": "From above to below, in r²SCAN+rVV10 on the quicker settings and the coarser mesh. Energies count from the landing from above, and the images' include the smearing's entropy. Images are only roughly relaxed, on springs, and can lie a few per cent over a saddle. Of two humps in a hop that mirror each other only one was climbed.", "steps": [{"minimum_eV": 0.0, "height_A": 3.61, "nearest_neighbours_A": {"S": [2.08]}}, {"hop": "not climbed, as it looked far lower than the highest"}, {"minimum_eV": 0.65, "height_A": 1.65, "nearest_neighbours_A": {"S": [2.06], "Mo": [2.51, 2.52, 2.52]}}, {"hop": "climbed", "top_eV": 6.91, "images_height_A": [1.65, 1.46, 1.31, 1.12, 0.74, -0.0, -0.23, -0.72, -1.07, -1.28, -1.45, -1.61, -1.65], "images_eV": [0.65, 1.6, 4.29, 4.74, 5.09, 6.91, 6.26, 5.1, 4.76, 4.7, 3.75, 1.32, 0.65], "images_cell_moment_muB": [0.0, 0.0, 0.0, 0.0, 0.0, 0.0, 0.0, 0.0, 0.0, 0.0, 0.0, 0.0, 0.0]}, {"minimum_eV": 0.65, "height_A": -1.65, "nearest_neighbours_A": {"S": [2.06], "Mo": [2.51, 2.52, 2.52]}}, {"hop": "not climbed, as it looked far lower than the highest"}, {"minimum_eV": 0.0, "height_A": -3.61, "nearest_neighbours_A": {"S": [2.08]}}], "higher_paths_tops_eV": [7.39, 7.66]}, "structures": {"about": "Cartesian positions in Å, from r²SCAN+rVV10, of the guest and then of 24 of the sheet's atoms about its way.", "cell": [[14.29, 8.25, 0.0], [-14.29, 8.25, 0.0], [0.0, 0.0, 17.0]], "empty": ["Mo 4.76 -0.92 0.00", "Mo 3.17 1.83 0.00", "S 4.76 0.92 1.56", "S 4.76 0.92 -1.56", "Mo 0.00 1.83 0.00", "S 1.59 0.92 1.56", "S 1.59 0.92 -1.56", "S 0.00 3.67 1.56", "S 0.00 3.67 -1.56", "Mo 1.59 4.58 0.00", "S 3.18 3.67 1.56", "S 3.18 3.67 -1.56", "Mo 0.00 -3.67 0.00", "Mo -1.59 -0.92 0.00", "S 0.00 -1.83 1.56", "S 0.00 -1.83 -1.56", "Mo 1.59 -0.92 0.00", "S 3.18 -1.83 1.56", "S 3.18 -1.83 -1.56", "S -3.18 -1.83 1.56", "S -3.18 -1.83 -1.56", "Mo -3.18 1.83 0.00", "S -1.59 0.92 1.56", "S -1.59 0.92 -1.56"], "landing_from_above": ["Se 1.59 0.91 3.60", "Mo 4.76 -0.91 0.00", "Mo 3.20 1.85 -0.01", "S 4.76 0.92 1.56", "S 4.78 0.91 -1.57", "Mo -0.03 1.85 -0.01", "S 1.59 0.92 1.52", "S 1.59 0.92 -1.54", "S 0.00 3.67 1.56", "S 0.00 3.68 -1.57", "Mo 1.59 4.58 0.00", "S 3.18 3.67 1.56", "S 3.18 3.68 -1.57", "Mo 0.00 -3.67 0.00", "Mo -1.58 -0.91 0.00", "S 0.00 -1.84 1.56", "S -0.01 -1.84 -1.57", "Mo 1.59 -0.95 -0.01", "S 3.17 -1.84 1.56", "S 3.19 -1.84 -1.57", "S -3.17 -1.83 1.56", "S -3.18 -1.83 -1.56", "Mo -3.18 1.83 0.00", "S -1.59 0.92 1.56", "S -1.60 0.91 -1.57"], "top_of_the_path": ["Se 1.45 0.84 0.00", "Mo 4.79 -0.88 -0.16", "Mo 3.47 2.00 0.00", "S 4.87 0.89 1.52", "S 4.87 1.02 -1.65", "Mo -0.40 2.07 0.67", "S 1.16 1.19 2.31", "S 1.61 0.41 -2.31", "S -0.04 4.01 1.89", "S -0.03 3.59 -1.23", "Mo 1.64 4.59 0.16", "S 3.32 3.71 1.65", "S 3.20 3.77 -1.52", "Mo -0.06 -3.75 -0.14", "Mo -1.64 -0.94 0.00", "S 0.12 -1.85 1.29", "S -0.30 -2.03 -1.81", "Mo 1.60 -1.39 -0.67", "S 3.09 -1.82 1.23", "S 3.45 -2.04 -1.89", "S -3.19 -1.90 1.55", "S -3.24 -1.81 -1.55", "Mo -3.28 1.82 0.14", "S -1.90 0.76 1.81", "S -1.54 1.03 -1.29"]}, "notes_on_the_results": {"doubts": ["At the top of the path the guest has pulled one of the sheet's atoms from its place."]}, "run_times": ["r²SCAN+rVV10 relaxations of the perfect sheet's unit in VASP, at eight lattice constants (3 atoms): 1,317 s on 8 vCPUs (AMD EPYC).", "r²SCAN+rVV10 relaxation in VASP, with any trials of other spin states, 11 runs (81 to 82 atoms): 344 to 11,944 s each on 32 vCPUs (AMD EPYC, Intel Xeon).", "a search for resting places and paths, by the learned potential PET-MAD-S 1.6 (82 atoms): 1,218 s on 8 vCPUs (Intel Xeon).", "r²SCAN+rVV10 relaxation of one image across its path, in VASP, 40 runs (82 atoms): 1,182 to 6,868 s each on 16 vCPUs (AMD EPYC, Intel Xeon).", "r²SCAN+rVV10 search for a saddle in VASP, with the guest's vibrations and any trials of other spin states there, 3 runs (82 atoms): 1,315 to 7,159 s each on 32 vCPUs (AMD EPYC, Intel Xeon).", "r²SCAN+rVV10 search for a saddle in VASP, which didn't settle (82 atoms): 23,832 s on 32 vCPUs (AMD EPYC).", "single points in VASP, with any trials of other spin states, by r²SCAN+rVV10, rev-vdW-DF2, RPBE+D3(0), 3 runs (81 to 82 atoms): 3,382 to 9,139 s each on 16 vCPUs (AMD EPYC, Intel Xeon).", "single points in VASP, with any trials of other spin states, by r²SCAN+rVV10, HSE06+D3(BJ), 3 runs (81 to 82 atoms): 1,816 to 4,604 s each on 32 vCPUs (AMD EPYC, Intel Xeon).", "single points in VASP, with any trials of other spin states, by r²SCAN+rVV10 (81 atoms): 4,705 s on 16 vCPUs (AMD EPYC).", "the guest's vibrations by finite differences, in r²SCAN+rVV10, in VASP (82 atoms): 1,173 s on 16 vCPUs (AMD EPYC).", "single points in VASP, with any trials of other spin states, by r²SCAN+rVV10, rev-vdW-DF2, RPBE+D3(0) (1 atoms): 779 s on 8 vCPUs (AMD EPYC).", "single points in VASP, with any trials of other spin states, by r²SCAN+rVV10, HSE06+D3(BJ) (1 atoms): 484 s on 8 vCPUs (Intel Xeon).", "single points in VASP, with any trials of other spin states, by r²SCAN+rVV10 (1 atoms): 141 s on 8 vCPUs (AMD EPYC)."]}